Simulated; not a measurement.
{"series": "Binding of HO₂⁻, to give Co(III) with n × peroxide, at a net charge of +3 − n", "what_changes": "the number of ligands, n", "about": "These values are gathered from the members' own records, and the series may have further members that aren't given here. A pair of members is compared in the methods that have both. The methods disagree on it if two put it in opposite orders, each by more than any stated margin, and it's otherwise too close to tell if one is within that margin. Signs are counted likewise. A percentage is null where the mean size is within the margin. Agreement between methods doesn't show that they're right.", "quantities": [{"quantity": "log₁₀ K of binding, with 12 outer waters", "methods_and_checks": ["Single points in def2-TZVPD and SMD water, with any CCSD(T) in a local approximation (DLPNO) and near its basis limit, on B3LYP-D4's structures and vibrations of the lowest forms that a learned potential proposed, at 25 °C. Any CCSD(T) has ωB97M-V's outer waters. All methods share their arrangements, which scatter by about 6 kJ/mol a solute, so small differences between members may be chance. Against 553 binding constants that were measured, or follow from measured constants, ωB97M-V's values with 12 outer waters were 2.5 powers of ten off on average (50% of their mean size), with a mean error of +1.8. The other methods' average misses were: PBE0-D3(BJ) 3.3, r²SCAN-D4 2.9, CCSD(T) 2.5 (on 131). Between like-charged cases that differ only in the ion or the ligand, the 2741 changes were off by 67% of their measured mean size, and 92% of the 1754 of a power of ten or more had the right sign. Within one oxidation state, the 2708 changes were off by 67% of their measured mean size, and 92% of the 1736 of a power of ten or more had the right sign. The check of ωB97M-V, whose marks were 2 powers of ten, 50% and 85%, was missed."], "members": [{"member": "n = 1", "note": "[Co(H₂O)₆]³⁺ + HO₂⁻ ⇌ [Co(HO₂)(H₂O)₅]²⁺ + H₂O. For a cluster of [Co(HO₂)(H₂O)₅]²⁺: Its HO₂ has a spin population of 1.0 in ωB97M-V, and so is largely a radical. The centre's oxidation state is only formal. Its record lists a doubt.", "ωB97M-V": 17.9, "PBE0-D3(BJ)": 22.5, "r²SCAN-D4": 7.0}, {"member": "n = 2", "note": "[Co(HO₂)(H₂O)₅]²⁺ + HO₂⁻ ⇌ [Co(H₂O₂)(O₂)(H₂O)₄]⁺ + H₂O. For a cluster of [Co(HO₂)(H₂O)₅]²⁺: Its HO₂ has a spin population of 1.0 in ωB97M-V, and so is largely a radical. The centre's oxidation state is only formal. For a cluster of [Co(H₂O₂)(O₂)(H₂O)₄]⁺: Its O₂ has a spin population of 1.1 in ωB97M-V, and so is largely a radical. The centre's oxidation state is only formal. Its record lists a doubt.", "ωB97M-V": 10.2, "PBE0-D3(BJ)": 10.1, "r²SCAN-D4": 10.5}, {"member": "n = 3", "note": "[Co(H₂O₂)(O₂)(H₂O)₄]⁺ + HO₂⁻ ⇌ [Co(HO₂)(H₂O₂)(O₂)(H₂O)₃] + H₂O. For a cluster of [Co(H₂O₂)(O₂)(H₂O)₄]⁺: Its O₂ has a spin population of 1.1 in ωB97M-V, and so is largely a radical. The centre's oxidation state is only formal. For a cluster of [Co(HO₂)(H₂O₂)(O₂)(H₂O)₃]: Its O₂ has a spin population of 1.0 in ωB97M-V, and so is largely a radical. The centre's oxidation state is only formal. Its record lists a doubt.", "ωB97M-V": 1.9, "PBE0-D3(BJ)": 1.3, "r²SCAN-D4": 1.5}], "agreement": {"margin": 0.5, "all methods": {"on_each_member's_sign": {"agree": 3, "disagree": 0}, "on_each_pair's_order": {"agree": 2, "disagree": 1}}, "PBE0-D3(BJ) against ωB97M-V": {"on_each_member's_sign": {"agree": 3, "disagree": 0}, "on_each_pair's_order": {"agree": 3, "disagree": 0}, "mean_difference": 1.3, "mean_absolute_difference_as_percent_of_the_mean_size": 17.7, "mean_absolute_difference_in_changes_between_members_as_percent_of_their_mean_size": 32.5}, "r²SCAN-D4 against ωB97M-V": {"on_each_member's_sign": {"agree": 3, "disagree": 0}, "on_each_pair's_order": {"agree": 2, "disagree": 1}, "mean_difference": -3.67, "mean_absolute_difference_as_percent_of_the_mean_size": 38.7, "mean_absolute_difference_in_changes_between_members_as_percent_of_their_mean_size": 70.0}}}, {"quantity": "log₁₀ K of binding, with no outer waters", "methods_and_checks": ["Single points in def2-TZVPD and SMD water, with any CCSD(T) in a local approximation (DLPNO) and near its basis limit, on B3LYP-D4's structures and vibrations of the lowest forms that a learned potential proposed, at 25 °C. Each species' form was chosen by ωB97M-V, allowing for outer waters, and so needn't be its lowest without them, or in another method. Against 553 binding constants that were measured, or follow from measured constants, ωB97M-V's values with no outer waters were 9.3 powers of ten off on average (185% of their mean size), with a mean error of +9.3. The other methods' average misses were: PBE0-D3(BJ) 10.0, r²SCAN-D4 10.1, LC-ωPBE-D3(BJ) 10.4, CCSD(T) 9.1 (on 188). Between like-charged cases that differ only in the ion or the ligand, the 2741 changes were off by 121% of their measured mean size, and 93% of the 1754 of a power of ten or more had the right sign. Within one oxidation state, the 2708 changes were off by 120% of their measured mean size, and 93% of the 1736 of a power of ten or more had the right sign. The check of ωB97M-V, whose marks were 2 powers of ten, 50% and 85%, was missed."], "members": [{"member": "n = 1", "note": "[Co(H₂O)₆]³⁺ + HO₂⁻ ⇌ [Co(HO₂)(H₂O)₅]²⁺ + H₂O. For [Co(HO₂)(H₂O)₅]²⁺: Its HO₂ has a spin population of 1.0 in ωB97M-V, and so is largely a radical. The centre's oxidation state is only formal. Its record lists a doubt.", "ωB97M-V": 40.1, "PBE0-D3(BJ)": 45.5, "r²SCAN-D4": 32.8, "LC-ωPBE-D3(BJ)": 42.1}, {"member": "n = 2", "note": "[Co(HO₂)(H₂O)₅]²⁺ + HO₂⁻ ⇌ [Co(H₂O₂)(O₂)(H₂O)₄]⁺ + H₂O. For [Co(HO₂)(H₂O)₅]²⁺: Its HO₂ has a spin population of 1.0 in ωB97M-V, and so is largely a radical. The centre's oxidation state is only formal. For [Co(H₂O₂)(O₂)(H₂O)₄]⁺: Its O₂ has a spin population of 1.1 in ωB97M-V, and so is largely a radical. The centre's oxidation state is only formal. Its record lists a doubt.", "ωB97M-V": 19.9, "PBE0-D3(BJ)": 20.5, "r²SCAN-D4": 21.6, "LC-ωPBE-D3(BJ)": 20.3}, {"member": "n = 3", "note": "[Co(H₂O₂)(O₂)(H₂O)₄]⁺ + HO₂⁻ ⇌ [Co(HO₂)(H₂O₂)(O₂)(H₂O)₃] + H₂O. For [Co(H₂O₂)(O₂)(H₂O)₄]⁺: Its O₂ has a spin population of 1.1 in ωB97M-V, and so is largely a radical. The centre's oxidation state is only formal. For [Co(HO₂)(H₂O₂)(O₂)(H₂O)₃]: Its O₂ has a spin population of 1.1 in ωB97M-V, and so is largely a radical. The centre's oxidation state is only formal. Its record lists a doubt.", "ωB97M-V": 10.5, "PBE0-D3(BJ)": 11.1, "r²SCAN-D4": 13.2, "LC-ωPBE-D3(BJ)": 10.5}], "agreement": {"margin": 0.5, "all methods": {"on_each_member's_sign": {"agree": 3, "disagree": 0}, "on_each_pair's_order": {"agree": 3, "disagree": 0}}, "PBE0-D3(BJ) against ωB97M-V": {"on_each_member's_sign": {"agree": 3, "disagree": 0}, "on_each_pair's_order": {"agree": 3, "disagree": 0}, "mean_difference": 2.2, "mean_absolute_difference_as_percent_of_the_mean_size": 9.4, "mean_absolute_difference_in_changes_between_members_as_percent_of_their_mean_size": 16.2}, "r²SCAN-D4 against ωB97M-V": {"on_each_member's_sign": {"agree": 3, "disagree": 0}, "on_each_pair's_order": {"agree": 3, "disagree": 0}, "mean_difference": -0.967, "mean_absolute_difference_as_percent_of_the_mean_size": 16.6, "mean_absolute_difference_in_changes_between_members_as_percent_of_their_mean_size": 33.8}, "LC-ωPBE-D3(BJ) against ωB97M-V": {"on_each_member's_sign": {"agree": 3, "disagree": 0}, "on_each_pair's_order": {"agree": 3, "disagree": 0}, "mean_difference": 0.8, "mean_absolute_difference_as_percent_of_the_mean_size": 3.4, "mean_absolute_difference_in_changes_between_members_as_percent_of_their_mean_size": 6.8}}}, {"quantity": "the product's shortest bond from the centre to that ligand, in Å", "methods_and_checks": ["B3LYP-D4 in C-PCM water, with no outer waters. Each species' form was chosen by ωB97M-V, allowing for outer waters, and so needn't be its lowest without them, or in another method."], "members": [{"member": "n = 1", "note": "In [Co(HO₂)(H₂O)₅]²⁺. For [Co(HO₂)(H₂O)₅]²⁺: Its HO₂ has a spin population of 1.0 in ωB97M-V, and so is largely a radical. The centre's oxidation state is only formal.", "B3LYP-D4": 2.156}, {"member": "n = 2", "note": "In [Co(H₂O₂)(O₂)(H₂O)₄]⁺. For [Co(H₂O₂)(O₂)(H₂O)₄]⁺: Its O₂ has a spin population of 1.1 in ωB97M-V, and so is largely a radical. The centre's oxidation state is only formal.", "B3LYP-D4": 2.086}, {"member": "n = 3", "note": "In [Co(HO₂)(H₂O₂)(O₂)(H₂O)₃]. For [Co(HO₂)(H₂O₂)(O₂)(H₂O)₃]: Its O₂ has a spin population of 1.1 in ωB97M-V, and so is largely a radical. The centre's oxidation state is only formal.", "B3LYP-D4": 1.982}]}]}